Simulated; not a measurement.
{"formula": "HfTi2ZnN", "space_group": "P4/mmm", "property": "orbital make-up of the electronic states", "method": {"name": "r²SCAN, with Löwdin's projections of the states", "program": "our DFT code", "known_error": "In our tests on 61 crystals, our DFT code and VASP agreed within 0.05 eV on a centre and 1 point on a share nine times in ten, but another choice of orbitals often changes a share by 10 to 60% of itself, and typically moves a centre by 0.1 eV, or by 0.3 for an early metal's d and 0.7 for a metal's p."}, "notes": ["Our DFT code projects the states on free atoms' orbitals, made orthogonal by Löwdin's method, and our own script averages over energy, so counts and shares are approximate.", "A shell's centre is the mean energy of the middle 80% of its filled states, over all its element's atoms, and its marks are the means around their 10% and 90% points. Its count includes its share of the bonds, so a formally empty shell has one too.", "What a shell has below the lowest energy that is counted, as in the 2s bands of N, O and F, is left out, so its count can be short.", "In our tests against measurement (in arXiv:1505.05245 and arXiv:2007.11150), r²SCAN put the d states of Zn and Cd 1.6 to 3.2 eV too high.", "Energies are from the Fermi level, and states are counted down to −12 eV, or −17 for Zn 3d. A shell may have gaps between its marks, so its centre is a mean and needn't be a level. Weight in a distant band can pull a mark far out, and the centre too.", "Densities of states are of both spins, and are converged to about 5%, except beside narrow peaks and in dips. Those at the Fermi level are averaged over about 0.1 eV, so beside a steep edge they take in its tail.", "The rest of the states lies in shells that aren't named, such as most elements' outer s, or in no orbital, as between the atoms. Most metals' empty p shells aren't projected on, so their neighbours' counts and shares take in part of that weight.", "These states are calculated without spin–orbit coupling, which would split Hf 5d."], "caution": "The crystal's structure or ground state is in some doubt; see the notes after the results.", "structure": {"cell": {"a": 4.086, "c": 4.4}, "sites": [["Hf", "1a", 0, 0, 0], ["Ti", "2e", 0, 0.5, 0.5], ["Zn", "1c", 0.5, 0.5, 0], ["N", "1b", 0, 0, 0.5]], "relaxed_in": "r²SCAN", "starting_structure": "a calculated one from the Alexandria database"}, "values": {"filled_shells": {"Hf 5d": {"electrons_per_atom": 3.2, "centre_eV": -2.45, "lower_mark_eV": -6.1, "upper_mark_eV": -0.5}, "Ti 3d": {"electrons_per_atom": 2.9, "centre_eV": -1.95, "lower_mark_eV": -5.8, "upper_mark_eV": -0.3}, "Zn 3d": {"electrons_per_atom": 9.9, "centre_eV": -7.24, "lower_mark_eV": -7.4, "upper_mark_eV": -7.1}, "N 2p": {"electrons_per_atom": 4.1, "centre_eV": -5.62, "lower_mark_eV": -7.0, "upper_mark_eV": -4.3}}, "states_at_the_fermi_level_per_eV_per_atom": 0.52, "mean_states_per_eV_per_atom_in_ranges_from_the_fermi_level": {"−1.5 to 0 eV": 0.63, "−0.3 to 0 eV": 0.57, "0 to 0.3 eV": 0.61, "0 to 1.5 eV": 0.83}, "shares_at_the_fermi_level_percent": {"Ti 3d": 68, "Hf 5d": 24, "N 2p": 1, "Zn 3d": 1, "the rest": 6}, "states_at_the_fermi_level_per_eV_per_atom_of_its_element": {"Hf 5d": 0.62, "Ti 3d": 0.89, "Zn 3d": 0.02, "N 2p": 0.035}}, "ground_state": {"method": "r²SCAN", "program": "our DFT code", "energy_above_hull_meV_per_atom": 67, "magnetic_order": "ferromagnetic", "kind_of_order_is_decided_in_this_method": false}, "notes_on_the_results": {"notes": ["Within 1.5 eV of the Fermi level the density of states, per eV and atom and averaged over about 0.1 eV, is highest (1.21) at −1.30 eV. It stays above half of that from −2.08 to −1.07 eV, which reaches beyond those 1.5 eV. Within 1.5 eV of the Fermi level it is lowest (0.37) at −0.85 eV.", "The remaining notes are on the crystal's structure and ground state.", "The magnetic order is undecided, since the lowest states are too close to rank with confidence. DFT often gives a metal weak moments that the real one lacks, so this one's may not be real."]}, "run_times": {"this_property": ["Our DFT code, r²SCAN single point with density of states (5 atoms, 648 k-points, 3,840-point k-mesh for the density of states, spin-polarised): 23 s on 16 vCPUs (AMD EPYC)."]}}